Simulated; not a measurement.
{"material": "amorphous SiO₂/largely crystalline HfO₂ with an oxide layer of 50% Ge and 50% V, at 3.6×10¹⁴ cations/cm²", "family": "thinner and thicker dipole layers between amorphous silica and largely crystalline hafnia", "design": {"dopant": "V", "codopant": "Ge", "share": 50, "cations": 4}, "added_cations_1e14_per_cm2": {"Ge": 1.81, "V": 1.81}, "method": "Learned potentials made this structure. NEP89 quenched the two films, and PET-MAD relaxed them, and then, with every mass set to 25 u, melted the middle of the stack at 5000 K, held it at 3200 K for 4.5 ps, cooled it to 1400 K in 9 ps and then to 100 K, and relaxed it. r²SCAN at 500 eV (PAW, Γ point, dipole correction) then relaxed it for up to 12 steps, towards 0.12 eV/Å. Atoms tagged 0 stayed where the potentials put them, and those tagged 2 moved as one body. The undoped stacks' and crystalline oxides' values were calculated beforehand in the DFT code, with the same PAW files. A threshold shift is the vacuum step of a blank, which is the same stack with a layer of HfO₂, less this stack's. The blank's layer has as many cations as this one. What HSE06 adds to the blank is taken from a blank with eight. No cell was tested for whether bonds still join the silica to the hafnia.", "check_against_measurements": "At this dose the method failed its check. With La, Al and Y, mean shifts from the blank were 0.165 V off, where predicting no shift gives 0.166, though the three came out in the measured order. From the stack with no layer, which wasn't the check's zero, they were 0.05 V off. The measured values were interpolated or scaled from other doses, and the other elements and quantities are unchecked at this one. No measured shift was compared for Ge. No measured shift was compared for V.", "limits": "There is no silicon channel, gate metal or fixed charge, and the layer was put at the interface by hand. The potentials have no explicit long-range electrostatics. PET-MAD's energies favour large dipoles more than r²SCAN's do, so it probably exaggerates differences between layers. The slab's free faces can set its gap. The melt's height is fixed by an assumed volume for each oxide, which the added thickness mostly repeats.", "note": "This is one small glass. Its step scatters from glass to glass by 0.6 to 1.2 V, depending on the layer, so only the mean of many is a prediction. A state's shares are as the DFT code divides it among the atoms, and another division would give other shares.", "zero_of_the_shifts": "The blank only adds HfO₂ to HfO₂, which should shift nothing, yet its vacuum step lies 0.21 ± 0.05 V from that of the stack with no layer, for an unknown cause. So the zero of these shifts is unsure by about that much, and those from the blank were mostly more negative than the measured ones. This layer's mean shift is negative from the blank and positive from the stack with no layer, so the calculation doesn't show which way it moves a threshold.", "threshold_shift_of_all_cells_V": {"mean": -0.14, "standard_error": 0.072, "cells": 121, "mean_from_the_stack_with_no_layer": 0.063}, "r2SCAN": {"vacuum_step_hafnia_less_silica_eV": -1.272, "slab_gap_eV": 2.419, "highest_filled_state_shares": {"O": 0.95, "Si": 0.03, "Hf": 0.02, "V": 0.0, "Ge": 0.0}, "lowest_empty_state_shares": {"O": 0.25, "Si": 0.01, "Hf": 0.0, "V": 0.72, "Ge": 0.02}, "threshold_shift_V": 0.084, "largest_force_left_eV_per_angstrom": 0.089, "dopants": {"Ge": {"effective_coordination_number": 3.97, "oxygen_bond_angstrom": 1.73, "share_of_its_oxygens_on_Si": 0.5, "share_of_its_oxygens_on_Hf": 0.12}, "V": {"effective_coordination_number": 3.87, "oxygen_bond_angstrom": 1.71, "share_of_its_oxygens_on_Si": 0.25, "share_of_its_oxygens_on_Hf": 0.38}}, "Si_O_Si_bridges": 43, "oxygens_on_one_Si": 10, "O_O_bonds": 0}, "structure_from_the_learned_potentials": {"cell_angstrom": [10.5, 10.5, 28.0], "elements": "O O O O O O Si O O O O O Si Si O O Si O O Si O O Si Si O O O Si O Si Si O O O O O Si O O O Si O O Si Si Si O Si Si Si Si Si O O Si Si O O O O O Si O O Si O O O O O O O Hf O Hf Hf O Hf Hf Hf O Hf O O O O O O O Hf Hf O Hf Hf O O O O Hf O O O Hf O O O O Hf O O O O O Hf O O O Hf Hf Hf O Hf O O O Hf Hf O O O O O O O O O O Hf Hf O O O Hf O O V O O O O O O Ge V O Ge O", "tags": "1101110100001111010000111111010101100110101000101111100111111001100000012111212122221221212121112122112121121112211121111222212211221222212111221111111111111", "positions_angstrom": [[9.134, 5.051, 10.31], [3.408, 0.432, 13.033], [5.738, 10.232, 6.235], [4.883, 4.989, 13.249], [1.952, 10.21, 15.164], [5.046, 1.701, 10.068], [6.43, 6.566, 7.464], [5.542, 6.519, 15.377], [1.25, 0.537, 7.348], [0.655, 1.933, 5.228], [3.642, 8.702, 6.674], [6.142, 5.999, 8.985], [5.461, 2.774, 11.234], [5.147, 6.922, 9.999], [10.082, 1.235, 9.017], [4.197, 8.513, 14.147], [0.728, 7.141, 7.865], [2.351, 2.022, 9.247], [9.621, 7.134, 5.318], [8.644, 1.46, 8.203], [10.139, 5.967, 7.622], [3.02, 0.403, 5.556], [3.845, 5.007, 12.05], [8.894, 9.956, 13.572], [9.714, 8.555, 13.646], [9.461, 2.78, 11.477], [8.518, 7.397, 11.217], [1.993, 3.846, 13.991], [0.461, 9.756, 5.123], [5.681, 8.01, 14.688], [0.999, 1.764, 8.385], [4.209, 6.294, 11.16], [2.16, 6.698, 7.212], [0.331, 7.206, 9.474], [6.891, 3.548, 11.112], [4.944, 6.432, 6.749], [1.363, 0.512, 5.732], [8.085, 2.698, 9.125], [0.142, 9.55, 17.102], [7.773, 0.113, 7.977], [3.665, 1.068, 9.482], [8.379, 9.39, 5.806], [6.607, 7.68, 13.354], [7.14, 9.61, 6.863], [4.124, 10.233, 6.613], [3.674, 7.267, 7.384], [5.405, 2.095, 12.709], [10.28, 2.947, 6.213], [9.818, 6.55, 10.617], [7.249, 8.188, 11.911], [2.321, 0.145, 11.85], [8.418, 3.557, 10.491], [0.642, 3.013, 13.556], [0.056, 8.493, 7.269], [9.87, 8.713, 5.816], [4.29, 1.607, 13.794], [1.242, 1.319, 11.659], [1.676, 7.583, 14.414], [4.187, 3.764, 11.085], [6.971, 6.261, 17.697], [9.728, 0.763, 13.125], [9.252, 5.818, 6.266], [8.962, 2.128, 6.751], [6.067, 8.047, 10.772], [10.489, 2.003, 12.458], [9.746, 4.379, 5.622], [3.961, 7.389, 8.979], [6.796, 8.162, 7.527], [7.65, 5.815, 6.671], [4.055, 0.388, 8.106], [0.745, 3.134, 7.528], [3.122, 10.408, 10.485], [5.24, 6.586, 21.347], [8.466, 3.87, 18.586], [5.164, 0.105, 16.845], [8.955, 5.577, 17.598], [5.239, 2.702, 22.82], [6.935, 7.974, 18.781], [3.489, 3.998, 22.45], [1.794, 0.257, 17.404], [1.74, 2.702, 22.823], [6.99, 9.249, 22.448], [10.49, 0.219, 21.062], [6.989, 2.748, 20.866], [4.988, 0.923, 15.033], [5.242, 7.954, 22.818], [5.239, 10.394, 22.872], [3.173, 4.463, 17.939], [3.487, 2.747, 20.865], [1.76, 5.662, 17.109], [3.489, 9.248, 22.448], [6.083, 9.014, 15.866], [6.987, 3.998, 22.45], [10.326, 2.75, 18.727], [5.429, 9.243, 18.54], [8.468, 9.17, 18.261], [3.489, 0.22, 21.058], [7.002, 1.119, 17.231], [8.737, 6.584, 21.348], [10.493, 7.999, 20.862], [1.772, 9.479, 19.0], [8.766, 1.42, 19.222], [10.49, 9.246, 22.449], [1.75, 9.263, 12.486], [3.49, 5.471, 21.061], [8.376, 6.432, 15.666], [5.233, 1.443, 19.258], [1.739, 6.584, 21.346], [10.471, 1.552, 17.114], [0.394, 4.536, 18.13], [7.425, 4.556, 13.893], [8.74, 7.953, 22.819], [8.739, 10.395, 22.877], [6.971, 2.496, 18.751], [1.723, 1.797, 19.11], [5.494, 3.899, 18.681], [10.49, 2.746, 20.868], [8.903, 0.184, 16.968], [0.075, 8.212, 18.666], [3.677, 2.732, 18.749], [8.473, 10.287, 15.095], [5.24, 1.335, 21.348], [3.49, 7.997, 20.863], [1.739, 5.144, 22.873], [5.239, 5.144, 22.875], [5.044, 5.501, 17.483], [1.739, 1.334, 21.35], [8.741, 2.703, 22.823], [0.053, 6.858, 17.136], [9.24, 4.101, 16.026], [8.736, 5.144, 22.876], [6.988, 5.47, 21.06], [1.746, 6.914, 19.126], [6.993, 7.999, 20.862], [1.739, 7.952, 22.817], [6.992, 0.222, 21.06], [1.74, 10.394, 22.876], [3.491, 8.213, 18.683], [10.488, 3.998, 22.452], [0.462, 6.682, 11.768], [5.072, 6.792, 19.237], [8.912, 6.84, 19.25], [8.741, 1.336, 21.351], [10.487, 5.47, 21.062], [3.225, 2.78, 14.131], [2.544, 9.089, 14.115], [7.772, 9.676, 12.379], [3.47, 6.843, 17.133], [3.406, 9.504, 17.095], [5.506, 4.071, 16.05], [10.218, 5.657, 13.916], [1.848, 4.674, 15.369], [0.283, 7.231, 13.386], [8.832, 5.127, 14.786], [3.517, 1.504, 17.209], [5.87, 4.926, 14.615], [2.38, 4.842, 12.722]]}, "structure_after_r2SCAN": {"cell_angstrom": [10.5, 10.5, 28.0], "elements": "O O O O O O Si O O O O O Si Si O O Si O O Si O O Si Si O O O Si O Si Si O O O O O Si O O O Si O O Si Si Si O Si Si Si Si Si O O Si Si O O O O O Si O O Si O O O O O O O Hf O Hf Hf O Hf Hf Hf O Hf O O O O O O O Hf Hf O Hf Hf O O O O Hf O O O Hf O O O O Hf O O O O O Hf O O O Hf Hf Hf O Hf O O O Hf Hf O O O O O O O O O O Hf Hf O O O Hf O O V O O O O O O Ge V O Ge O", "tags": "1101110100001111010000111111010101100110101000101111100111111001100000012111212122221221212121112122112121121112211121111222212211221222212111221111111111111", "positions_angstrom": [[9.13, 4.886, 10.288], [3.457, 0.107, 13.008], [5.738, 10.232, 6.235], [4.931, 4.843, 13.197], [2.09, 9.736, 15.176], [5.055, 1.492, 10.139], [6.43, 6.566, 7.464], [5.683, 6.139, 15.361], [1.25, 0.537, 7.348], [0.655, 1.933, 5.228], [3.642, 8.702, 6.674], [6.142, 5.999, 8.985], [5.485, 2.557, 11.298], [5.102, 6.832, 10.006], [10.082, 1.241, 9.006], [4.285, 8.1, 14.056], [0.728, 7.141, 7.865], [2.34, 1.956, 9.286], [9.621, 7.134, 5.318], [8.644, 1.46, 8.203], [10.139, 5.967, 7.622], [3.02, 0.403, 5.556], [3.855, 4.802, 12.031], [8.951, 9.654, 13.571], [9.802, 8.264, 13.53], [9.471, 2.583, 11.481], [8.523, 7.242, 11.116], [2.033, 3.518, 13.957], [0.461, 9.756, 5.123], [5.767, 7.585, 14.599], [0.999, 1.764, 8.385], [4.158, 6.079, 11.088], [2.16, 6.698, 7.212], [0.33, 7.165, 9.473], [6.905, 3.349, 11.18], [4.944, 6.432, 6.749], [1.363, 0.512, 5.732], [8.042, 2.641, 9.134], [0.243, 8.86, 17.132], [7.773, 0.113, 7.977], [3.645, 0.971, 9.514], [8.379, 9.39, 5.806], [6.71, 7.279, 13.287], [7.14, 9.61, 6.863], [4.124, 10.233, 6.613], [3.674, 7.267, 7.384], [5.443, 1.854, 12.767], [10.28, 2.947, 6.213], [9.822, 6.39, 10.556], [7.267, 7.956, 11.892], [2.338, -0.12, 11.832], [8.418, 3.407, 10.535], [0.656, 2.736, 13.532], [0.056, 8.493, 7.269], [9.87, 8.713, 5.816], [4.334, 1.266, 13.817], [1.228, 1.03, 11.676], [1.773, 7.215, 14.265], [4.21, 3.537, 11.111], [7.072, 5.501, 17.709], [9.691, 0.515, 13.116], [9.252, 5.818, 6.266], [8.962, 2.128, 6.751], [6.018, 7.917, 10.824], [10.476, 1.743, 12.445], [9.746, 4.379, 5.622], [3.961, 7.389, 8.979], [6.796, 8.162, 7.527], [7.65, 5.815, 6.671], [4.055, 0.388, 8.106], [0.745, 3.134, 7.528], [3.099, 10.247, 10.43], [5.349, 5.814, 21.361], [8.573, 3.103, 18.514], [5.241, -0.475, 16.799], [9.062, 4.857, 17.581], [5.348, 1.93, 22.834], [7.052, 7.215, 18.799], [3.598, 3.226, 22.464], [1.894, -0.442, 17.435], [1.849, 1.93, 22.836], [7.1, 8.477, 22.462], [10.599, -0.553, 21.076], [7.098, 1.976, 20.88], [5.0, 0.523, 15.044], [5.351, 7.182, 22.832], [5.348, 9.622, 22.886], [3.282, 3.762, 17.981], [3.597, 1.975, 20.879], [1.866, 5.003, 17.218], [3.599, 8.476, 22.462], [6.206, 8.629, 15.717], [7.096, 3.226, 22.464], [10.434, 2.031, 18.751], [5.574, 8.485, 18.452], [8.586, 8.428, 18.297], [3.599, -0.552, 21.072], [7.095, 0.433, 17.254], [8.847, 5.812, 21.362], [10.602, 7.227, 20.875], [1.89, 8.731, 19.009], [8.885, 0.66, 19.222], [10.599, 8.474, 22.463], [1.814, 8.955, 12.41], [3.6, 4.699, 21.075], [8.486, 5.942, 15.735], [5.321, 0.7, 19.262], [1.848, 5.812, 21.36], [10.572, 0.872, 17.136], [0.474, 3.81, 18.13], [7.498, 4.242, 13.82], [8.849, 7.181, 22.833], [8.848, 9.623, 22.891], [7.081, 1.755, 18.777], [1.827, 1.046, 19.138], [5.612, 3.129, 18.574], [10.6, 1.974, 20.882], [9.016, -0.49, 17.043], [0.166, 7.5, 18.691], [3.774, 2.018, 18.771], [8.625, 9.853, 15.132], [5.35, 0.563, 21.361], [3.6, 7.225, 20.877], [1.848, 4.372, 22.887], [5.348, 4.372, 22.888], [5.136, 4.789, 17.485], [1.849, 0.562, 21.363], [8.85, 1.931, 22.836], [0.156, 6.173, 17.175], [9.32, 3.57, 15.9], [8.845, 4.372, 22.89], [7.097, 4.698, 21.074], [1.859, 6.17, 19.153], [7.102, 7.227, 20.876], [1.848, 7.18, 22.831], [7.101, -0.55, 21.074], [1.85, 9.622, 22.889], [3.635, 7.524, 18.686], [10.598, 3.226, 22.466], [0.46, 6.362, 11.705], [5.194, 6.058, 19.263], [9.013, 6.082, 19.268], [8.851, 0.564, 21.365], [10.596, 4.698, 21.076], [3.245, 2.436, 14.081], [2.644, 8.709, 14.017], [7.761, 9.414, 12.445], [3.591, 6.166, 17.16], [3.528, 8.854, 17.11], [5.526, 3.605, 15.872], [10.282, 5.343, 13.895], [1.899, 4.262, 15.375], [0.324, 6.9, 13.325], [8.92, 4.714, 14.745], [3.573, 0.86, 17.213], [5.938, 4.587, 14.53], [2.415, 4.58, 12.74]]}, "run_times": ["melt and quench of 2 cells with the learned potential PET-MAD, 64 runs (157 atoms): 1,964 to 4,456 s each on 4 vCPUs (AMD EPYC, Intel Xeon).", "r²SCAN relaxation, 128 runs (157 atoms): 90 to 927 s each on 16 vCPUs (AMD EPYC, Intel Xeon).", "HSE06 single point, 4 runs (157 atoms): 409 to 701 s each on 16 vCPUs (AMD EPYC)."]}